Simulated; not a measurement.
{"formula": "Ba2ScAs2", "space_group": "Ibam", "property": "band gap", "method": {"name": "HSE06, without phonons or spin–orbit coupling", "program": "dft", "known_error": "In our tests HSE06 closed several narrow gaps, of up to 0.3 eV, and an optical one of 0.75 eV. A zero can also be false where the real crystal has a lower symmetry."}, "notes": ["The run keeps the crystal's symmetry, so it could miss a gap that needs orbitals or charges to order."], "caution": "The crystal's structure or ground state is in some doubt; see the notes after the results.", "structure": {"cell": {"a": 7.226, "b": 13.37, "c": 6.655}, "sites": [["Ba", "8j", 0.1676, 0.353, 0], ["Sc", "4a", 0, 0, 0.25], ["As", "8j", 0.2117, 0.1078, 0]], "relaxed_in": "r²SCAN+rVV10", "starting_structure": "a calculated one from the Alexandria database"}, "values": {"band_gap_eV": 0.0, "sizes_of_the_largest_moments_within_atomic_spheres_μB": {"Sc": 0.31}}, "ground_state": {"method": "r²SCAN+rVV10", "program": "dft", "energy_above_hull_meV_per_atom": 35, "band_gap_eV": 0.0, "magnetic_order": "antiferromagnetic"}, "notes_on_the_results": {"notes": ["The remaining notes are on the crystal's structure and ground state.", "DFT often gives a metal weak moments that the real one lacks, so this one's may not be real."]}, "run_times": {"this_property": ["HSE06 single point with band energies (20 atoms, 24 k-points, bands at 12 k-points, spin-polarised): 92 s on 32 vCPUs (AMD EPYC)."]}}